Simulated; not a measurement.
{"series": "CC(O)CHCO*, on the clean faces of conductors", "what_changes": "the face", "about": "These values are gathered from the members' own records, and the series may have further members that aren't given here. A pair of members is compared in the methods that have both. The methods disagree on it if two put it in opposite orders, each by more than any stated margin, and it's otherwise too close to tell if one is within that margin. Signs are counted likewise. A percentage is null where the mean size is within the margin. Agreement between methods doesn't show that they're right.", "quantities": [{"quantity": "the energy of 4 CH4(g) + 2 H2O(g) → CC(O)CHCO* + 9.5 H2(g), in eV", "methods_and_checks": ["Plane-wave PAW DFT. rev-vdW-DF2 made the structures and vibrations, from starts that learned potentials proposed, and r²SCAN+rVV10, optB88-vdW and RPBE are single points on those structures. optB88-vdW is close kin to rev-vdW-DF2, so their agreement shows little, and RPBE has no dispersion, so it binds large fragments too weakly. A star marks what is adsorbed. Each fragment is alone in its cell on a clean face, where a film that grows is crowded and rough. Energies are electronic, with no zero-point energy unless they say so. Against 9 binding energies of H, O and small molecules on Ru, Rh and Ir, derived from measurements, the mean absolute error was 0.33 eV (29% of the mean size) in rev-vdW-DF2, 0.49 (43%) in r²SCAN+rVV10, 0.33 (29%) in optB88-vdW and 0.29 (25%) in RPBE. In rev-vdW-DF2, all of them were too strong. RPBE's error is mostly that of NH₃ and two alkanes, which it binds too weakly or not at all. In rev-vdW-DF2, 7 differences between them of over 0.2 eV (0.61 on average) were 25% off, and 100% had the right sign. So rev-vdW-DF2 missed our pass mark (0.2 eV and 25%, with differences under 50% off and 85% right in sign). Trends between faces are barely tested. No measured case had a halogen, a precursor or a large ligand, or was on Mo or a compound."], "members": [{"member": "Co(0001)", "rev-vdW-DF2": 6.14, "r²SCAN+rVV10": 7.26, "optB88-vdW": 6.14, "RPBE": 8.24}, {"member": "Mo(111)", "rev-vdW-DF2": 3.07, "r²SCAN+rVV10": 3.57, "optB88-vdW": 3.07, "RPBE": 5.05}, {"member": "Rh(100)", "rev-vdW-DF2": 4.94, "r²SCAN+rVV10": 5.37, "optB88-vdW": 4.96, "RPBE": 6.75}, {"member": "Rh(211)", "rev-vdW-DF2": 4.82, "r²SCAN+rVV10": 5.23, "optB88-vdW": 4.77, "RPBE": 6.71}, {"member": "Ru(10-11)", "rev-vdW-DF2": 3.97, "r²SCAN+rVV10": 4.37, "optB88-vdW": 4.09, "RPBE": 6.17}], "agreement": {"margin": 0.05, "all methods but RPBE": {"on_each_member's_sign": {"agree": 5, "disagree": 0}, "on_each_pair's_order": {"agree": 10, "disagree": 0}}, "all methods": {"on_each_member's_sign": {"agree": 5, "disagree": 0}, "on_each_pair's_order": {"agree": 9, "disagree": 0, "too_close_to_tell": 1}}, "r²SCAN+rVV10 against rev-vdW-DF2": {"on_each_member's_sign": {"agree": 5, "disagree": 0}, "on_each_pair's_order": {"agree": 10, "disagree": 0}, "mean_difference": 0.572, "mean_absolute_difference_as_percent_of_the_mean_size": 12.5, "mean_absolute_difference_in_changes_between_members_as_percent_of_their_mean_size": 21.5}, "optB88-vdW against rev-vdW-DF2": {"on_each_member's_sign": {"agree": 5, "disagree": 0}, "on_each_pair's_order": {"agree": 10, "disagree": 0}, "mean_difference": 0.018, "mean_absolute_difference_as_percent_of_the_mean_size": 0.8, "mean_absolute_difference_in_changes_between_members_as_percent_of_their_mean_size": 5.1}, "RPBE against rev-vdW-DF2": {"on_each_member's_sign": {"agree": 5, "disagree": 0}, "on_each_pair's_order": {"agree": 9, "disagree": 0, "too_close_to_tell": 1}, "mean_difference": 2.0, "mean_absolute_difference_as_percent_of_the_mean_size": 43.5, "mean_absolute_difference_in_changes_between_members_as_percent_of_their_mean_size": 13.9}}}]}